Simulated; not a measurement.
{"series": "Wurtzites with 8 Y on cation sites, in a cell of 48 formula units, as a film at +3% strain", "what_changes": "the host", "about": "These values are gathered from the members' own records, and the series may have further members that aren't given here. A pair of members is compared in the methods that have both. The methods disagree on it if two put it in opposite orders, each by more than any stated margin, and it's otherwise too close to tell if one is within that margin. Signs are counted likewise. A percentage is null where the mean size is within the margin. Agreement between methods doesn't show that they're right.", "quantities": [{"quantity": "the wurtzite phase's gap, in eV", "methods_and_checks": ["DFT, from structures that the learned potential PET-MAD proposed. Each semilocal functional has its own relaxations, and any other method is a single point on those of r²SCAN+rVV10. A film is a bulk cell, strained from its own composition's stress-free wurtzite phase. The gap counts a defect's level. The nearest checks against measurements follow. The HSE06 gap, against AlScN, AlBN, AlYN and ZnMgO films: 12% off on 13 values (mark 10%); the changes are 39% off; 7 of 8 go the right way. This missed our marks."], "members": [{"member": "AlN", "r²SCAN+rVV10": 3.56, "r²SCAN": 3.58, "PBEsol": 2.92, "LDA": 3.11, "HSE06": 4.27}, {"member": "GaN", "r²SCAN+rVV10": 1.89, "r²SCAN": 1.89, "PBEsol": 1.47, "LDA": 1.66, "HSE06": 2.7}, {"member": "Al0.75Sc0.25N", "r²SCAN+rVV10": 2.84, "r²SCAN": 2.92, "PBEsol": 2.26, "LDA": 2.16, "HSE06": 3.64}, {"member": "Al0.67Sc0.33N", "r²SCAN+rVV10": 2.31, "r²SCAN": 2.43, "PBEsol": 1.66, "LDA": 1.53, "HSE06": 3.08}], "agreement": {"margin": 0.03, "all methods": {"on_each_member's_sign": {"agree": 4, "disagree": 0}, "on_each_pair's_order": {"agree": 5, "disagree": 1}}, "r²SCAN against r²SCAN+rVV10": {"on_each_member's_sign": {"agree": 4, "disagree": 0}, "on_each_pair's_order": {"agree": 6, "disagree": 0}, "mean_difference": 0.055, "mean_absolute_difference_as_percent_of_the_mean_size": 2.1, "mean_absolute_difference_in_changes_between_members_as_percent_of_their_mean_size": 7.6}, "PBEsol against r²SCAN+rVV10": {"on_each_member's_sign": {"agree": 4, "disagree": 0}, "on_each_pair's_order": {"agree": 6, "disagree": 0}, "mean_difference": -0.573, "mean_absolute_difference_as_percent_of_the_mean_size": 21.6, "mean_absolute_difference_in_changes_between_members_as_percent_of_their_mean_size": 13.5}, "LDA against r²SCAN+rVV10": {"on_each_member's_sign": {"agree": 4, "disagree": 0}, "on_each_pair's_order": {"agree": 5, "disagree": 1}, "mean_difference": -0.535, "mean_absolute_difference_as_percent_of_the_mean_size": 20.2, "mean_absolute_difference_in_changes_between_members_as_percent_of_their_mean_size": 33.9}, "HSE06 against r²SCAN+rVV10": {"on_each_member's_sign": {"agree": 4, "disagree": 0}, "on_each_pair's_order": {"agree": 6, "disagree": 0}, "mean_difference": 0.772, "mean_absolute_difference_as_percent_of_the_mean_size": 29.2, "mean_absolute_difference_in_changes_between_members_as_percent_of_their_mean_size": 6.0}}}, {"quantity": "the barrier to uniform reversal by the layered hexagonal structure, in meV per formula unit", "methods_and_checks": ["DFT, from structures that the learned potential PET-MAD proposed. Each semilocal functional has its own relaxations, and any other method is a single point on those of r²SCAN+rVV10. A film is a bulk cell, strained from its own composition's stress-free wurtzite phase. A barrier is its top over the starting state, so it leaves out the larger climb from any lower structure on the way. Barriers have no measured values. The nearest checks against measurements follow, for r²SCAN+rVV10. The steepest slope of a uniform reversal's energy against its polarisation, in stress-free cells, against alloy films' coercive fields: 4.0 times as large on 9 values (mark 50%). This missed our marks. In clamped AlScN it's 6 times. Films switch by nuclei and moving walls. That slope's relative changes, against those of coercive fields: the changes are 39% off; 12 of 14 go the right way. This met our marks."], "members": [{"member": "AlN", "r²SCAN+rVV10": 222.3, "r²SCAN": 229.2, "PBEsol": 181.8, "LDA": 183.6, "HSE06": 216.9}, {"member": "GaN", "r²SCAN+rVV10": 321.4, "r²SCAN": 325.0, "PBEsol": 297.6, "LDA": 310.3, "HSE06": 328.5}, {"member": "Al0.75Sc0.25N", "r²SCAN+rVV10": 99.8, "r²SCAN": 109.3, "PBEsol": 64.9, "LDA": 60.1, "HSE06": 97.3}, {"member": "Al0.67Sc0.33N", "note": "Its own record lists a doubt. In PBEsol, the reversed state of the route by the layered hexagonal structure had 1 of its 24 columns turn back. In LDA, the reversed state of the route by the layered hexagonal structure had 1 of its 24 columns turn back.", "r²SCAN+rVV10": 65.5, "r²SCAN": 75.2, "HSE06": 63.6}], "agreement": {"margin": 2.0, "all methods": {"on_each_member's_sign": {"agree": 4, "disagree": 0}, "on_each_pair's_order": {"agree": 6, "disagree": 0}}, "r²SCAN against r²SCAN+rVV10": {"on_each_member's_sign": {"agree": 4, "disagree": 0}, "on_each_pair's_order": {"agree": 6, "disagree": 0}, "mean_difference": 7.43, "mean_absolute_difference_as_percent_of_the_mean_size": 4.2, "mean_absolute_difference_in_changes_between_members_as_percent_of_their_mean_size": 2.3}, "HSE06 against r²SCAN+rVV10": {"on_each_member's_sign": {"agree": 4, "disagree": 0}, "on_each_pair's_order": {"agree": 6, "disagree": 0}, "mean_difference": -0.675, "mean_absolute_difference_as_percent_of_the_mean_size": 2.4, "mean_absolute_difference_in_changes_between_members_as_percent_of_their_mean_size": 4.3}, "PBEsol against r²SCAN+rVV10": {"on_each_member's_sign": {"agree": 3, "disagree": 0}, "on_each_pair's_order": {"agree": 3, "disagree": 0}, "mean_difference": -33.1, "mean_absolute_difference_as_percent_of_the_mean_size": 15.4, "mean_absolute_difference_in_changes_between_members_as_percent_of_their_mean_size": 7.5}, "LDA against r²SCAN+rVV10": {"on_each_member's_sign": {"agree": 3, "disagree": 0}, "on_each_pair's_order": {"agree": 3, "disagree": 0}, "mean_difference": -29.8, "mean_absolute_difference_as_percent_of_the_mean_size": 13.9, "mean_absolute_difference_in_changes_between_members_as_percent_of_their_mean_size": 12.9}}}, {"quantity": "the barrier on the lowest free path found, in meV per formula unit", "methods_and_checks": ["DFT, from structures that the learned potential PET-MAD proposed. Each semilocal functional has its own relaxations, and any other method is a single point on those of r²SCAN+rVV10. A film is a bulk cell, strained from its own composition's stress-free wurtzite phase. A barrier is its top over the starting state, so it leaves out the larger climb from any lower structure on the way. On a free path the rows of atoms needn't reverse in step, so its barrier depends on the cell's size. The main method is r²SCAN+rVV10. The other methods have only the saddle that is highest in the main one. Barriers have no measured values. The nearest checks against measurements follow, for r²SCAN+rVV10. The steepest slope of a uniform reversal's energy against its polarisation, in stress-free cells, against alloy films' coercive fields: 4.0 times as large on 9 values (mark 50%). This missed our marks. In clamped AlScN it's 6 times. Films switch by nuclei and moving walls. That slope's relative changes, against those of coercive fields: the changes are 39% off; 12 of 14 go the right way. This met our marks."], "members": [{"member": "AlN", "r²SCAN+rVV10": 54.1, "r²SCAN": 51.6, "PBEsol": 52.6, "LDA": 54.5, "HSE06": 51.5}, {"member": "GaN", "r²SCAN+rVV10": 76.3, "r²SCAN": 72.5, "PBEsol": 72.3, "LDA": 76.7, "HSE06": 71.5}, {"member": "Al0.75Sc0.25N", "r²SCAN+rVV10": 32.4, "r²SCAN": 32.0, "PBEsol": 27.3, "LDA": 27.3, "HSE06": 30.4}, {"member": "Al0.67Sc0.33N", "r²SCAN+rVV10": 22.7, "r²SCAN": 23.3, "PBEsol": 18.0, "LDA": 17.1, "HSE06": 21.9}], "agreement": {"margin": 2.0, "all methods": {"on_each_member's_sign": {"agree": 4, "disagree": 0}, "on_each_pair's_order": {"agree": 6, "disagree": 0}}, "r²SCAN against r²SCAN+rVV10": {"on_each_member's_sign": {"agree": 4, "disagree": 0}, "on_each_pair's_order": {"agree": 6, "disagree": 0}, "mean_difference": -1.52, "mean_absolute_difference_as_percent_of_the_mean_size": 3.9, "mean_absolute_difference_in_changes_between_members_as_percent_of_their_mean_size": 8.4}, "PBEsol against r²SCAN+rVV10": {"on_each_member's_sign": {"agree": 4, "disagree": 0}, "on_each_pair's_order": {"agree": 6, "disagree": 0}, "mean_difference": -3.82, "mean_absolute_difference_as_percent_of_the_mean_size": 8.2, "mean_absolute_difference_in_changes_between_members_as_percent_of_their_mean_size": 6.3}, "LDA against r²SCAN+rVV10": {"on_each_member's_sign": {"agree": 4, "disagree": 0}, "on_each_pair's_order": {"agree": 6, "disagree": 0}, "mean_difference": -2.47, "mean_absolute_difference_as_percent_of_the_mean_size": 6.2, "mean_absolute_difference_in_changes_between_members_as_percent_of_their_mean_size": 12.9}, "HSE06 against r²SCAN+rVV10": {"on_each_member's_sign": {"agree": 4, "disagree": 0}, "on_each_pair's_order": {"agree": 6, "disagree": 0}, "mean_difference": -2.55, "mean_absolute_difference_as_percent_of_the_mean_size": 5.5, "mean_absolute_difference_in_changes_between_members_as_percent_of_their_mean_size": 6.9}}}, {"quantity": "the polarisation that reverses by the layered hexagonal structure, in μC/cm²", "methods_and_checks": ["DFT, from structures that the learned potential PET-MAD proposed. Each semilocal functional has its own relaxations, and any other method is a single point on those of r²SCAN+rVV10. A film is a bulk cell, strained from its own composition's stress-free wurtzite phase. The nearest checks against measurements follow, for r²SCAN+rVV10. The polarisation, against the remanent one of AlScN, AlBN, AlYN, AlGdN, GaScN and ZnMgO films: 7% off on 15 values (mark 10%); the changes are 37% off; 6 of 6 go the right way. This met our marks."], "members": [{"member": "AlN", "r²SCAN+rVV10": 104.6, "r²SCAN": 104.9, "PBEsol": 102.4, "LDA": 103.5}, {"member": "GaN", "r²SCAN+rVV10": 107.2, "r²SCAN": 107.2, "PBEsol": 107.0, "LDA": 108.6}, {"member": "Al0.75Sc0.25N", "r²SCAN+rVV10": 78.3, "r²SCAN": 80.1, "PBEsol": 72.5, "LDA": 71.1}, {"member": "Al0.67Sc0.33N", "note": "Its own record lists a doubt. In PBEsol, the reversed state of the route by the layered hexagonal structure had 1 of its 24 columns turn back. In LDA, the reversed state of the route by the layered hexagonal structure had 1 of its 24 columns turn back.", "r²SCAN+rVV10": 64.0, "r²SCAN": 67.0}], "agreement": {"margin": 0.3, "all methods": {"on_each_member's_sign": {"agree": 4, "disagree": 0}, "on_each_pair's_order": {"agree": 6, "disagree": 0}}, "r²SCAN against r²SCAN+rVV10": {"on_each_member's_sign": {"agree": 4, "disagree": 0}, "on_each_pair's_order": {"agree": 6, "disagree": 0}, "mean_difference": 1.28, "mean_absolute_difference_as_percent_of_the_mean_size": 1.4, "mean_absolute_difference_in_changes_between_members_as_percent_of_their_mean_size": 6.7}, "PBEsol against r²SCAN+rVV10": {"on_each_member's_sign": {"agree": 3, "disagree": 0}, "on_each_pair's_order": {"agree": 3, "disagree": 0}, "mean_difference": -2.73, "mean_absolute_difference_as_percent_of_the_mean_size": 2.8, "mean_absolute_difference_in_changes_between_members_as_percent_of_their_mean_size": 19.4}, "LDA against r²SCAN+rVV10": {"on_each_member's_sign": {"agree": 3, "disagree": 0}, "on_each_pair's_order": {"agree": 3, "disagree": 0}, "mean_difference": -2.3, "mean_absolute_difference_as_percent_of_the_mean_size": 3.3, "mean_absolute_difference_in_changes_between_members_as_percent_of_their_mean_size": 29.8}}}]}